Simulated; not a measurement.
{"material": "amorphous Sb₁₆Te₆₉Se₁₅", "nominal_atomic_percent": {"Sb": 16.0, "Se": 15.0, "Te": 69.0}, "how_its_cells_were_made": "A learned potential (a NEP) cooled 6 melts of about 100 atoms (starting temperature 1200 K) at 0.7 K/ps, under 0.3 GPa, and another, PET-MAD, annealed them. VASP, in r²SCAN+rVV10 without spin, then relaxed each glass's atoms and volume at 0 K. The melts were cooled under a load, which was chosen to bring six trial glasses near their measured densities. So fast a quench leaves more disorder than a real glass has, and the composition may really crystallise or unmix.", "cell": "Number 6 of 6. One cell's values scatter about the glass's.", "atoms_in_the_cell": {"Sb": 16, "Se": 15, "Te": 69}, "structure": {"method": "A learned potential's quench, last relaxed in r²SCAN+rVV10 by our DFT code.", "cubic_cell_side_angstrom": 15.218, "positions_angstrom": {"Sb": [[5.83, 1.99, 5.82], [13.11, 9.65, 0.65], [4.73, 0.9, 10.85], [4.12, 2.16, 14.86], [7.95, 2.39, 13.47], [5.79, 12.26, 10.83], [13.57, 6.04, 1.87], [6.29, 6.32, 5.41], [8.35, 3.8, 7.93], [11.5, 9.19, 12.58], [0.95, 1.07, 12.41], [2.11, 1.53, 5.72], [8.01, 10.52, 8.09], [13.41, 7.97, 6.04], [4.53, 13.83, 4.13], [0.04, 2.09, 0.81]], "Se": [[13.9, 9.83, 13.34], [7.16, 1.48, 7.98], [6.97, 14.47, 4.36], [12.5, 9.81, 4.08], [11.65, 7.39, 15.04], [14.54, 0.16, 14.32], [7.95, 4.27, 5.39], [13.95, 5.54, 7.49], [6.73, 14.67, 12.57], [7.21, 10.41, 5.59], [10.96, 3.04, 6.11], [3.4, 1.82, 3.22], [4.18, 0.0, 6.6], [15.03, 8.14, 1.63], [3.78, 10.9, 12.63]], "Te": [[9.26, 4.96, 13.46], [3.8, 9.76, 4.13], [0.82, 4.7, 2.63], [13.02, 2.51, 7.5], [8.18, 12.46, 2.65], [14.69, 12.31, 0.95], [9.29, 14.3, 11.85], [4.11, 3.97, 7.09], [13.05, 3.95, 14.43], [2.19, 9.74, 9.05], [12.21, 15.03, 7.76], [0.78, 1.29, 8.49], [0.55, 5.75, 11.18], [4.18, 4.97, 4.19], [2.47, 2.69, 10.15], [3.57, 15.05, 13.26], [7.04, 3.44, 1.59], [5.76, 9.63, 9.59], [11.38, 11.34, 10.56], [8.47, 6.64, 10.44], [13.84, 11.82, 7.86], [1.47, 11.26, 2.87], [1.39, 12.27, 6.78], [10.24, 6.35, 8.29], [2.75, 11.21, 0.31], [3.74, 8.59, 0.7], [9.39, 10.0, 1.4], [0.81, 14.29, 4.9], [12.47, 13.48, 2.13], [2.62, 7.45, 7.45], [14.7, 3.36, 4.74], [3.55, 6.91, 12.02], [13.21, 2.18, 12.17], [11.86, 6.55, 4.13], [9.01, 8.85, 4.42], [11.18, 8.89, 7.59], [6.21, 5.37, 8.98], [1.54, 8.44, 5.15], [6.15, 6.62, 13.1], [7.42, 13.68, 0.13], [9.56, 0.79, 2.38], [10.28, 0.35, 5.79], [9.25, 4.98, 1.05], [13.36, 6.17, 9.87], [11.65, 3.97, 10.65], [2.24, 0.27, 1.54], [12.86, 12.22, 4.86], [6.31, 9.33, 13.91], [5.43, 3.45, 12.49], [13.77, 6.47, 13.37], [10.21, 12.63, 5.65], [12.32, 13.47, 12.05], [4.9, 5.25, 1.31], [10.0, 11.15, 14.09], [1.72, 3.44, 14.02], [14.23, 14.72, 10.32], [8.08, 10.35, 12.01], [7.4, 13.19, 8.53], [9.31, 1.75, 11.0], [9.89, 15.09, 14.81], [3.44, 13.64, 9.63], [11.56, 2.63, 2.25], [5.48, 11.83, 1.78], [13.6, 1.02, 3.48], [1.88, 12.23, 11.5], [1.98, 7.25, 14.32], [14.67, 9.51, 9.2], [4.34, 11.7, 6.12], [7.09, 7.45, 2.96]]}}, "density": {"method": "The volume that VASP's r²SCAN+rVV10 gave after the learned potential's quench.", "known_error": "It was about 4% under the measured density in 32 chalcogenide glasses and films.", "g_per_cm3": 5.62}, "thermal_conductivity": {"method": "Calculated by the harmonic theory of Allen and Feldman, in r²SCAN+rVV10 without spin, by our plane-wave PAW DFT code. That relaxed the cell's atoms again at its volume, to 0.003 eV/Å, and found its force constants by perturbation theory, at 300 eV and Γ. They were interpolated to 4×4×4 wavevectors. The long-ranged forces of the Born charges are left out in this cell, where the filled and empty levels at that k-point, which may be a defect's, lie within 0.5 eV, and the levels there are smeared by 0.05 eV. A mode's diffusivity sums its couplings to the others by the heat flux, and we gave that sum's delta function a Gaussian's standard deviation of 0.26 meV, which is four spacings of the lower half of the modes. The modes have Bose–Einstein statistics, and the structure is frozen at every temperature. Anharmonicity, the long free paths of sound waves, any electrons' heat and a film's interfaces are left out.", "known_error": "It usually reads low, and it failed its check on changes. For about 35 chalcogenide glasses and films at room temperature, it gave a median of about 0.75 of the measured value, and 0.6 to 1.15 for eight in ten. Most bulk selenides read about 0.7, as did Ge₂Sb₂Te₅, the best-measured film, while one laboratory's films and two Te-rich glasses mostly read high. It followed the changes among bulk Ge–Ga–Se glasses, but among like tellurides it did worse than assuming none. Other temperatures are unchecked, and many such glasses soften or crystallise below 600 K.", "cautions": ["Some of these results are doubtful; see the notes after them."], "at_300_k_w_per_m_k": 0.146, "along_x_y_and_z_at_300_k_w_per_m_k": [0.144, 0.141, 0.153], "by_temperature_w_per_m_k": {"100 K": 0.138, "150 K": 0.143, "200 K": 0.145, "250 K": 0.146, "300 K": 0.146, "400 K": 0.146, "500 K": 0.147, "600 K": 0.147}, "notes_on_the_results": {"cautions": ["In this cell, some interpolated modes away from Γ are imaginary, and are left out."]}}, "run_times": ["r²SCAN+rVV10 relaxation, perturbation theory and Allen–Feldman sums in our DFT code (100 atoms): 3,370 s on 16 vCPUs (AMD EPYC)."]}